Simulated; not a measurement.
{"formula": "ZnSiO3", "space_group": "Ibam", "property": "refractive index and optical absorption", "method": {"name": "r²SCAN by independent particles, moved to HSE06's gap, without excitons, local fields, phonons or spin–orbit coupling", "program": "dft", "known_error": "In our tests on 54 crystals with direct gaps over 1.2 eV, it missed the refractive index measured below the gap by 3% on average, while Abbe numbers were about a quarter too high, and absorption near the edge was often only half the measured."}, "notes": ["The remaining notes are on the crystal's structure and ground state.", "The gap in r²SCAN is typically 20 to 30% too narrow, by our tests."], "structure": {"cell": {"a": 9.385, "b": 9.628, "c": 5.469}, "sites": [["Zn", "8g", 0, 0.1887, 0.25], ["Si", "8j", 0.2085, 0.4179, 0], ["O", "8f", 0.3345, 0, 0.25], ["O", "8j", 0.1189, 0.2742, 0], ["O", "8j", 0.12, 0.8962, 0]], "relaxed_in": "r²SCAN", "starting_structure": "a calculated one from the Materials Project"}, "values": {"refractive_index_at_long_wavelengths": 1.63, "electronic_permittivity": 2.65, "refractive_index_at_589_nm": 1.64, "refractive_index_at_589_nm_by_polarisation": {"along a": 1.64, "along b": 1.61, "along c": 1.68}, "birefringence_at_long_wavelengths": 0.061, "birefringence_at_589_nm": 0.063, "abbe_number": 66, "onset_of_direct_absorption_at_1_per_μm_eV": 5.94, "onset_above_band_gap_eV": 0.23, "onset_of_direct_absorption_at_10_per_μm_eV": 7.04, "direct_absorption_at_589_nm_per_μm": 0, "efficiency_of_an_ideal_solar_cell_0.5_μm_thick_by_direct_absorption_percent": 0.0}, "measured": ["Measured on ZnSiO3 (amorphous): refractive index 1.65 (at 589 nm)."], "ground_state": {"method": "r²SCAN", "program": "dft", "energy_above_hull_meV_per_atom": 39, "magnetic_order": "none"}, "notes_on_the_results": {"notes": ["Every transition is moved up by 1.37 eV, which makes the least direct gap 5.79 eV, as in HSE06. The band gap in HSE06 is 5.71 eV, and without phonons nothing is absorbed between the two.", "The transition across r²SCAN's least direct gap, at Γ, is weak: its Kane energy 2|p|²/m is 0.65 eV, as a mean over polarisations (0.00 along a, 1.9 along b and 0.00 along c). The first transition at that point whose mean Kane energy is 1 eV or more lies 0.30 eV higher.", "Some polarisation reaches 1 per μm at 5.82 eV, and at 6.05 eV all of them do, a spread of 0.23 eV. By axis, it is first reached at 6.05 eV along a, 5.82 eV along b and 5.94 eV along c.", "Up to 13 eV, the mean ε₂, smoothed, has a peak of 2.9 at 11.9 eV.", "The onsets share the error of HSE06's gap. In our tests on crystals other than halides to which it gave 4 to 6 eV, HSE06 missed 14 measured band gaps by 0.4 eV on average, nearly always too narrow, and 28 edges of absorption by as much, either way.", "The remaining notes are on the crystal's structure and ground state.", "Another structure of this formula, a measured one (COD 2106565) in space group C2/c, lies 11 meV per atom below the crystal."]}, "run_times": {"this_property": ["HSE06 single point with band energies (20 atoms, 24 k-points, bands at 3 k-points): 21 s on 16 vCPUs (AMD EPYC).", "r²SCAN single point with independent-particle optics, 2 runs (20 atoms, 75 k-points): 19 s (1 k-point for the optics, 34 empty bands) and 3.8 min (56 empty bands) on 4 vCPUs (AMD EPYC).", "Together these used 22 vCPU-minutes."]}}